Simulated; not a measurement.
{"series": "Core levels after adsorption of Al(NMe2)3 on hydroxylated crystalline oxides", "what_changes": "the oxide", "about": "These values are gathered from the members' own records, and the series may have further members that aren't given here. A pair of members is compared in the methods that have both. The methods disagree on it if two put it in opposite orders, each by more than any stated margin, and it's otherwise too close to tell if one is within that margin. Signs are counted likewise. A percentage is null where the mean size is within the margin. Agreement between methods doesn't show that they're right.", "quantities": [{"quantity": "Al 2p3/2 binding energy from the clean face's vacuum level, in eV", "methods_and_checks": ["Plane-wave PAW DFT in VASP 6.6.1, as the difference of total energies with and without a core hole, corrected on a surface for the hole's periodic images. Each functional takes the same structure, which r²SCAN+rVV10 in our DFT code relaxed, mostly from a learned potential's proposal. Each element's binding energies are tied to one measured line, so the functionals' agreement on their size shows little, and it's their changes between members that test them. The runs have a frozen core, and on our test molecules r²SCAN's 2p shifts of Al, Si, P and S were on average 6 to 7% larger than all-electron PySCF's, by up to 0.6 eV, and some metals' were off by as large a share or more. A small shift whose initial- and final-state parts nearly cancel can be off by a larger one. A member with unlike atoms of an element gives the sort that its note names. Unless the quantity names an element, that atom can be of another element from one member to the next, as the one that binds comes first. Outside metals each face has its own zero, its vacuum level, so a change of binding energy between faces includes that of their potentials, and spectra wouldn't show it as it stands. Members can differ in their site and coverage, and their own records have the known errors."], "members": [{"member": "hydroxylated α-Al₂O₃(0001), with 15.3 bridging OH per nm²", "note": "2p3/2 of Al in Al(NMe2)3, bonded to 3 N, and to O of the surface; its sort is unchecked against measurements", "r²SCAN": 77.42, "HSE06": 77.34, "PBEsol": 77.27}, {"member": "α-cristobalite SiO₂(101) with 4.9 single silanols per nm²", "note": "2p3/2 of Al in Al(NMe2)3, bonded to 3 N, and to O of the surface; its sort is unchecked against measurements", "r²SCAN": 79.18, "HSE06": 79.14, "PBEsol": 79.02}, {"member": "hydroxylated monoclinic HfO₂(-111), with 2.3 terminal OH and 2.3 bridging OH per nm²", "note": "2p3/2 of Al in Al(NMe2)3, bonded to 3 N, and to O of the surface; its sort is unchecked against measurements", "r²SCAN": 78.33, "HSE06": 78.29, "PBEsol": 78.14}], "agreement": {"margin": 0.1, "all methods": {"on_each_member's_sign": {"agree": 3, "disagree": 0}, "on_each_pair's_order": {"agree": 3, "disagree": 0}}, "HSE06 against r²SCAN": {"on_each_member's_sign": {"agree": 3, "disagree": 0}, "on_each_pair's_order": {"agree": 3, "disagree": 0}, "mean_difference": -0.0533, "mean_absolute_difference_as_percent_of_the_mean_size": 0.1, "mean_absolute_difference_in_changes_between_members_as_percent_of_their_mean_size": 2.3}, "PBEsol against r²SCAN": {"on_each_member's_sign": {"agree": 3, "disagree": 0}, "on_each_pair's_order": {"agree": 3, "disagree": 0}, "mean_difference": -0.167, "mean_absolute_difference_as_percent_of_the_mean_size": 0.2, "mean_absolute_difference_in_changes_between_members_as_percent_of_their_mean_size": 2.3}}}, {"quantity": "shift from free Al(NMe2)3's Al bonded to 3 N, in eV", "methods_and_checks": ["Plane-wave PAW DFT in VASP 6.6.1, as the difference of total energies with and without a core hole, corrected on a surface for the hole's periodic images. Each functional takes the same structure, which r²SCAN+rVV10 in our DFT code relaxed, mostly from a learned potential's proposal. Each element's binding energies are tied to one measured line, so the functionals' agreement on their size shows little, and it's their changes between members that test them. The runs have a frozen core, and on our test molecules r²SCAN's 2p shifts of Al, Si, P and S were on average 6 to 7% larger than all-electron PySCF's, by up to 0.6 eV, and some metals' were off by as large a share or more. A small shift whose initial- and final-state parts nearly cancel can be off by a larger one. A member with unlike atoms of an element gives the sort that its note names. Unless the quantity names an element, that atom can be of another element from one member to the next, as the one that binds comes first. Outside metals each face has its own zero, its vacuum level, so a change of binding energy between faces includes that of their potentials, and spectra wouldn't show it as it stands. Members can differ in their site and coverage, and their own records have the known errors."], "members": [{"member": "hydroxylated α-Al₂O₃(0001), with 15.3 bridging OH per nm²", "note": "2p3/2 of Al in Al(NMe2)3, bonded to 3 N, and to O of the surface; counted from free Al(NMe2)3's Al bonded to 3 N; its sort is unchecked against measurements", "r²SCAN": -1.26, "HSE06": -1.35, "PBEsol": -1.29}, {"member": "α-cristobalite SiO₂(101) with 4.9 single silanols per nm²", "note": "2p3/2 of Al in Al(NMe2)3, bonded to 3 N, and to O of the surface; counted from free Al(NMe2)3's Al bonded to 3 N; its sort is unchecked against measurements", "r²SCAN": 0.5, "HSE06": 0.45, "PBEsol": 0.46}, {"member": "hydroxylated monoclinic HfO₂(-111), with 2.3 terminal OH and 2.3 bridging OH per nm²", "note": "2p3/2 of Al in Al(NMe2)3, bonded to 3 N, and to O of the surface; counted from free Al(NMe2)3's Al bonded to 3 N; its sort is unchecked against measurements", "r²SCAN": -0.34, "HSE06": -0.39, "PBEsol": -0.42}], "agreement": {"margin": 0.1, "all methods": {"on_each_member's_sign": {"agree": 3, "disagree": 0}, "on_each_pair's_order": {"agree": 3, "disagree": 0}}, "HSE06 against r²SCAN": {"on_each_member's_sign": {"agree": 3, "disagree": 0}, "on_each_pair's_order": {"agree": 3, "disagree": 0}, "mean_difference": -0.0633, "mean_absolute_difference_as_percent_of_the_mean_size": 9.0, "mean_absolute_difference_in_changes_between_members_as_percent_of_their_mean_size": 2.3}, "PBEsol against r²SCAN": {"on_each_member's_sign": {"agree": 3, "disagree": 0}, "on_each_pair's_order": {"agree": 3, "disagree": 0}, "mean_difference": -0.05, "mean_absolute_difference_as_percent_of_the_mean_size": 7.1, "mean_absolute_difference_in_changes_between_members_as_percent_of_their_mean_size": 2.8}}}, {"quantity": "N 1s binding energy from the clean face's vacuum level, in eV", "methods_and_checks": ["Plane-wave PAW DFT in VASP 6.6.1, as the difference of total energies with and without a core hole, corrected on a surface for the hole's periodic images. Each functional takes the same structure, which r²SCAN+rVV10 in our DFT code relaxed, mostly from a learned potential's proposal. Each element's binding energies are tied to one measured line, so the functionals' agreement on their size shows little, and it's their changes between members that test them. The runs have a frozen core, and on our test molecules r²SCAN's 2p shifts of Al, Si, P and S were on average 6 to 7% larger than all-electron PySCF's, by up to 0.6 eV, and some metals' were off by as large a share or more. A small shift whose initial- and final-state parts nearly cancel can be off by a larger one. A member with unlike atoms of an element gives the sort that its note names. Unless the quantity names an element, that atom can be of another element from one member to the next, as the one that binds comes first. Outside metals each face has its own zero, its vacuum level, so a change of binding energy between faces includes that of their potentials, and spectra wouldn't show it as it stands. Members can differ in their site and coverage, and their own records have the known errors."], "members": [{"member": "hydroxylated α-Al₂O₃(0001), with 15.3 bridging OH per nm²", "note": "1s of N in Al(NMe2)3, bonded to 2 C and Al; its sort is unchecked against measurements", "r²SCAN": 401.71, "HSE06": 401.71, "PBEsol": 401.89}, {"member": "α-cristobalite SiO₂(101) with 4.9 single silanols per nm²", "note": "1s of N in Al(NMe2)3, bonded to 2 C and Al; the mean of 1 at 403.23 and 2 at 403.56 in r²SCAN; its sort is unchecked against measurements", "r²SCAN": 403.45, "HSE06": 403.49, "PBEsol": 403.61}, {"member": "hydroxylated monoclinic HfO₂(-111), with 2.3 terminal OH and 2.3 bridging OH per nm²", "note": "1s of N in Al(NMe2)3, bonded to 2 C and Al, and to Hf of the surface; its sort is unchecked against measurements", "r²SCAN": 402.95, "HSE06": 403.03, "PBEsol": 403.09}], "agreement": {"margin": 0.1, "all methods": {"on_each_member's_sign": {"agree": 3, "disagree": 0}, "on_each_pair's_order": {"agree": 3, "disagree": 0}}, "HSE06 against r²SCAN": {"on_each_member's_sign": {"agree": 3, "disagree": 0}, "on_each_pair's_order": {"agree": 3, "disagree": 0}, "mean_difference": 0.04, "mean_absolute_difference_as_percent_of_the_mean_size": 0.0, "mean_absolute_difference_in_changes_between_members_as_percent_of_their_mean_size": 4.6}, "PBEsol against r²SCAN": {"on_each_member's_sign": {"agree": 3, "disagree": 0}, "on_each_pair's_order": {"agree": 3, "disagree": 0}, "mean_difference": 0.16, "mean_absolute_difference_as_percent_of_the_mean_size": 0.0, "mean_absolute_difference_in_changes_between_members_as_percent_of_their_mean_size": 2.3}}}, {"quantity": "shift from free Al(NMe2)3's N bonded to 2 C and Al, in eV", "methods_and_checks": ["Plane-wave PAW DFT in VASP 6.6.1, as the difference of total energies with and without a core hole, corrected on a surface for the hole's periodic images. Each functional takes the same structure, which r²SCAN+rVV10 in our DFT code relaxed, mostly from a learned potential's proposal. Each element's binding energies are tied to one measured line, so the functionals' agreement on their size shows little, and it's their changes between members that test them. The runs have a frozen core, and on our test molecules r²SCAN's 2p shifts of Al, Si, P and S were on average 6 to 7% larger than all-electron PySCF's, by up to 0.6 eV, and some metals' were off by as large a share or more. A small shift whose initial- and final-state parts nearly cancel can be off by a larger one. A member with unlike atoms of an element gives the sort that its note names. Unless the quantity names an element, that atom can be of another element from one member to the next, as the one that binds comes first. Outside metals each face has its own zero, its vacuum level, so a change of binding energy between faces includes that of their potentials, and spectra wouldn't show it as it stands. Members can differ in their site and coverage, and their own records have the known errors."], "members": [{"member": "hydroxylated α-Al₂O₃(0001), with 15.3 bridging OH per nm²", "note": "1s of N in Al(NMe2)3, bonded to 2 C and Al; counted from free Al(NMe2)3's N bonded to 2 C and Al; its sort is unchecked against measurements", "r²SCAN": -1.72, "HSE06": -1.74, "PBEsol": -1.71}, {"member": "α-cristobalite SiO₂(101) with 4.9 single silanols per nm²", "note": "1s of N in Al(NMe2)3, bonded to 2 C and Al; the mean of 1 at -0.20 and 2 at 0.12 in r²SCAN; counted from free Al(NMe2)3's N bonded to 2 C and Al; its sort is unchecked against measurements", "r²SCAN": 0.01, "HSE06": 0.04, "PBEsol": 0.01}, {"member": "hydroxylated monoclinic HfO₂(-111), with 2.3 terminal OH and 2.3 bridging OH per nm²", "note": "1s of N in Al(NMe2)3, bonded to 2 C and Al, and to Hf of the surface; counted from free Al(NMe2)3's N bonded to 2 C and Al; its sort is unchecked against measurements", "r²SCAN": -0.49, "HSE06": -0.42, "PBEsol": -0.51}], "agreement": {"margin": 0.1, "all methods": {"on_each_member's_sign": {"agree": 2, "disagree": 0, "too_close_to_tell": 1}, "on_each_pair's_order": {"agree": 3, "disagree": 0}}, "HSE06 against r²SCAN": {"on_each_member's_sign": {"agree": 2, "disagree": 0, "too_close_to_tell": 1}, "on_each_pair's_order": {"agree": 3, "disagree": 0}, "mean_difference": 0.0267, "mean_absolute_difference_as_percent_of_the_mean_size": 5.4, "mean_absolute_difference_in_changes_between_members_as_percent_of_their_mean_size": 5.2}, "PBEsol against r²SCAN": {"on_each_member's_sign": {"agree": 2, "disagree": 0, "too_close_to_tell": 1}, "on_each_pair's_order": {"agree": 3, "disagree": 0}, "mean_difference": -0.00333, "mean_absolute_difference_as_percent_of_the_mean_size": 1.4, "mean_absolute_difference_in_changes_between_members_as_percent_of_their_mean_size": 1.7}}}, {"quantity": "C 1s binding energy from the clean face's vacuum level, in eV", "methods_and_checks": ["Plane-wave PAW DFT in VASP 6.6.1, as the difference of total energies with and without a core hole, corrected on a surface for the hole's periodic images. Each functional takes the same structure, which r²SCAN+rVV10 in our DFT code relaxed, mostly from a learned potential's proposal. Each element's binding energies are tied to one measured line, so the functionals' agreement on their size shows little, and it's their changes between members that test them. The runs have a frozen core, and on our test molecules r²SCAN's 2p shifts of Al, Si, P and S were on average 6 to 7% larger than all-electron PySCF's, by up to 0.6 eV, and some metals' were off by as large a share or more. A small shift whose initial- and final-state parts nearly cancel can be off by a larger one. A member with unlike atoms of an element gives the sort that its note names. Unless the quantity names an element, that atom can be of another element from one member to the next, as the one that binds comes first. Outside metals each face has its own zero, its vacuum level, so a change of binding energy between faces includes that of their potentials, and spectra wouldn't show it as it stands. Members can differ in their site and coverage, and their own records have the known errors."], "members": [{"member": "hydroxylated α-Al₂O₃(0001), with 15.3 bridging OH per nm²", "note": "1s of C in Al(NMe2)3, bonded to 3 H and N; its sort is unchecked against measurements", "r²SCAN": 289.24, "HSE06": 289.24, "PBEsol": 289.24}, {"member": "α-cristobalite SiO₂(101) with 4.9 single silanols per nm²", "note": "1s of C in Al(NMe2)3, bonded to 3 H and N; its sort is unchecked against measurements", "r²SCAN": 290.84, "HSE06": 290.86, "PBEsol": 290.81}, {"member": "hydroxylated monoclinic HfO₂(-111), with 2.3 terminal OH and 2.3 bridging OH per nm²", "note": "1s of C in Al(NMe2)3, bonded to 3 H and N; its sort is unchecked against measurements", "r²SCAN": 289.7, "HSE06": 289.74, "PBEsol": 289.66}], "agreement": {"margin": 0.1, "all methods": {"on_each_member's_sign": {"agree": 3, "disagree": 0}, "on_each_pair's_order": {"agree": 3, "disagree": 0}}, "HSE06 against r²SCAN": {"on_each_member's_sign": {"agree": 3, "disagree": 0}, "on_each_pair's_order": {"agree": 3, "disagree": 0}, "mean_absolute_difference_as_percent_of_the_mean_size": 0.0, "mean_absolute_difference_in_changes_between_members_as_percent_of_their_mean_size": 2.5}, "PBEsol against r²SCAN": {"on_each_member's_sign": {"agree": 3, "disagree": 0}, "on_each_pair's_order": {"agree": 3, "disagree": 0}, "mean_difference": -0.0233, "mean_absolute_difference_as_percent_of_the_mean_size": 0.0, "mean_absolute_difference_in_changes_between_members_as_percent_of_their_mean_size": 2.5}}}, {"quantity": "shift from free Al(NMe2)3's C bonded to 3 H and N, in eV", "methods_and_checks": ["Plane-wave PAW DFT in VASP 6.6.1, as the difference of total energies with and without a core hole, corrected on a surface for the hole's periodic images. Each functional takes the same structure, which r²SCAN+rVV10 in our DFT code relaxed, mostly from a learned potential's proposal. Each element's binding energies are tied to one measured line, so the functionals' agreement on their size shows little, and it's their changes between members that test them. The runs have a frozen core, and on our test molecules r²SCAN's 2p shifts of Al, Si, P and S were on average 6 to 7% larger than all-electron PySCF's, by up to 0.6 eV, and some metals' were off by as large a share or more. A small shift whose initial- and final-state parts nearly cancel can be off by a larger one. A member with unlike atoms of an element gives the sort that its note names. Unless the quantity names an element, that atom can be of another element from one member to the next, as the one that binds comes first. Outside metals each face has its own zero, its vacuum level, so a change of binding energy between faces includes that of their potentials, and spectra wouldn't show it as it stands. Members can differ in their site and coverage, and their own records have the known errors."], "members": [{"member": "hydroxylated α-Al₂O₃(0001), with 15.3 bridging OH per nm²", "note": "1s of C in Al(NMe2)3, bonded to 3 H and N; counted from free Al(NMe2)3's C bonded to 3 H and N; its sort is unchecked against measurements", "r²SCAN": -1.81, "HSE06": -1.82, "PBEsol": -1.8}, {"member": "α-cristobalite SiO₂(101) with 4.9 single silanols per nm²", "note": "1s of C in Al(NMe2)3, bonded to 3 H and N; counted from free Al(NMe2)3's C bonded to 3 H and N; its sort is unchecked against measurements", "r²SCAN": -0.2, "HSE06": -0.2, "PBEsol": -0.23}, {"member": "hydroxylated monoclinic HfO₂(-111), with 2.3 terminal OH and 2.3 bridging OH per nm²", "note": "1s of C in Al(NMe2)3, bonded to 3 H and N; counted from free Al(NMe2)3's C bonded to 3 H and N; its sort is unchecked against measurements", "r²SCAN": -1.35, "HSE06": -1.32, "PBEsol": -1.37}], "agreement": {"margin": 0.1, "all methods": {"on_each_member's_sign": {"agree": 3, "disagree": 0}, "on_each_pair's_order": {"agree": 3, "disagree": 0}}, "HSE06 against r²SCAN": {"on_each_member's_sign": {"agree": 3, "disagree": 0}, "on_each_pair's_order": {"agree": 3, "disagree": 0}, "mean_difference": 0.00667, "mean_absolute_difference_as_percent_of_the_mean_size": 1.2, "mean_absolute_difference_in_changes_between_members_as_percent_of_their_mean_size": 2.5}, "PBEsol against r²SCAN": {"on_each_member's_sign": {"agree": 3, "disagree": 0}, "on_each_pair's_order": {"agree": 3, "disagree": 0}, "mean_difference": -0.0133, "mean_absolute_difference_as_percent_of_the_mean_size": 1.8, "mean_absolute_difference_in_changes_between_members_as_percent_of_their_mean_size": 2.5}}}, {"quantity": "shift from the substrate's own line, of a surface atom that the species has changed, in eV", "methods_and_checks": ["Plane-wave PAW DFT in VASP 6.6.1, as the difference of total energies with and without a core hole, corrected on a surface for the hole's periodic images. Each functional takes the same structure, which r²SCAN+rVV10 in our DFT code relaxed, mostly from a learned potential's proposal. Each element's binding energies are tied to one measured line, so the functionals' agreement on their size shows little, and it's their changes between members that test them. The runs have a frozen core, and on our test molecules r²SCAN's 2p shifts of Al, Si, P and S were on average 6 to 7% larger than all-electron PySCF's, by up to 0.6 eV, and some metals' were off by as large a share or more. A small shift whose initial- and final-state parts nearly cancel can be off by a larger one. A member with unlike atoms of an element gives the sort that its note names. Unless the quantity names an element, that atom can be of another element from one member to the next, as the one that binds comes first. Outside metals each face has its own zero, its vacuum level, so a change of binding energy between faces includes that of their potentials, and spectra wouldn't show it as it stands. Members can differ in their site and coverage, and their own records have the known errors."], "members": [{"member": "hydroxylated α-Al₂O₃(0001), with 15.3 bridging OH per nm²", "note": "1s of surface O bonded to H and 2 Al, and to Al of the species; its sort is unchecked against measurements", "r²SCAN": 2.06, "HSE06": 2.07, "PBEsol": 1.9}, {"member": "α-cristobalite SiO₂(101) with 4.9 single silanols per nm²", "note": "1s of surface O bonded to H and Si, and to Al of the species; its sort is unchecked against measurements", "r²SCAN": 2.0, "HSE06": 2.02, "PBEsol": 1.89}, {"member": "hydroxylated monoclinic HfO₂(-111), with 2.3 terminal OH and 2.3 bridging OH per nm²", "note": "4f7/2 of surface Hf bonded to 6 O, and to N of the species; its own record has a doubt; its sort is unchecked against measurements. Its energy was slow to settle, probably as electrons drifted into a level that the hole pulls down, so every functional's value may include some or all of that transfer.", "HSE06": 0.09, "PBEsol": 0.03}]}]}